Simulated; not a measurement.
{"step": "OBO* → BO* + O*", "face": "Mo(110)", "about": "Part of a survey of atoms and small clusters of C, B, Si and P, some with N or O, which a precursor or co-reactant might leave in the thermal atomic layer deposition of Mo on itself. The slab was cut from the crystal at rev-vdW-DF2's lattice (a = 3.149 Å), and is 6.7 Å thick, with its lowest 50% of atoms held. In rev-vdW-DF2's tests of this slab with Cl, CO and an adatom, a finer k-mesh than the energies' moved an energy of adsorption by up to 0.03 eV (1.5%), a wider cell (where the site was the same) by 0.02 eV (0.8%), and more held layers by 0.02 eV (0.9%), where the percentages are of those energies' mean size. ", "method": "Plane-wave PAW DFT in our DFT code. rev-vdW-DF2 made the structures and vibrations, from starts that learned potentials proposed, and r²SCAN+rVV10, optB88-vdW and RPBE are single points on those structures. optB88-vdW is close kin to rev-vdW-DF2, so their agreement shows little, and RPBE has no dispersion, so it binds large fragments too weakly. A star marks what is adsorbed. Each fragment is alone in its cell on a clean face, where a film that grows is crowded and rough. Energies are electronic, with no zero-point energy unless they say so. The slab is Mo64, with its lowest 32 atoms held, in a cell of 1.12 nm² by 22.5 Å, with a dipole correction. Its k-mesh is 2×2 shifted for structures and 3×3 for energies, which are extrapolated from a Gaussian smearing of 0.2 eV. Each energy had a search for lower electronic states. rev-vdW-DF2's also tested for a magnet, and the other methods have spin only where it found one. Wavenumbers are with the slab held still, so by the reduced mass the stretch of a bond to one of its atoms is too low, by up to about half where that atom is much the lighter. Reactants and products are each at their lowest found, and apart, from runs that aren't among those timed here. Atoms count as bonded within 1.22 times the sum of their covalent radii plus 0.1 Å, and hollows of different stacking aren't told apart.", "search": "The learned potential PET-MAD began 18 scans and 40 guesses with the bonds half made, and refined the lowest, which it also tried at 24 other places. Another learned potential climbed from 32 copies of the lowest tops. DFT tried 3 of the lowest paths, and a lower one may exist. Moves between sites and conformers are taken to be faster than the step. One calculator jumped between all these structures, which is the likely cause of any warning on its trajectory's energy.", "known_errors": ["Against 15 barriers of small molecules on Ru, Rh, Ir and NiAl, derived from measurements (three are those of functionals that match molecular beams, one of them RPBE), the mean absolute error was 0.41 eV (46% of the mean size) in rev-vdW-DF2, 0.50 (55%) in r²SCAN+rVV10, 0.35 (39%) in optB88-vdW and 0.16 (18%) in RPBE. On average rev-vdW-DF2 put the 7 from the gas 0.56 eV (77%) too low, the 5 splittings on the surface 0.29 eV (31%) too low and the 3 recombinations 0.28 eV (22%) too high. In rev-vdW-DF2, 29 differences between them of over 0.2 eV (0.87 on average) were 58% off, and 86% had the right sign. So rev-vdW-DF2 missed our pass mark (0.2 eV and 25%, with differences under 50% off and 85% right in sign). RPBE met it. Trends between faces are barely tested. No measured case had a halogen, a precursor or a large ligand, or was on Mo or a silicide.", "No measured case had B, Si, P, a bare cluster or a C–C scission, and the error in an energy of formation grows with each atom.", "A random 162 steps were searched again on PET-MAD alone, about three times as hard and from another seed. In rev-vdW-DF2 its top was over 0.1 eV lower (about 14% of a typical barrier) in 24, and that much higher in 11. Only 10 of the lower ones were converged saddles that lead to the products, and those were at most 0.5 eV lower.", "As a test of the program alone, VASP made r²SCAN+rVV10 single points on the same structures for 1099 steps of smaller fragments without spin. Its barriers differed from our DFT code's by a mean 0.004 eV (0.6% of their mean size), and by at most 0.03."], "outcome": "The top is a saddle that was converged on DFT's forces, with a negative curvature along its mode. DFT relaxations from its two sides gave the structures before and after it. Those could stop at 0.05 eV/Å, so either may be a shelf and no true minimum.", "top_above_the_reactants_eV": {"rev-vdW-DF2": 0.56, "r²SCAN+rVV10": 0.55, "optB88-vdW": 0.57, "RPBE": 0.63, "range": "0.08 eV, 14% of their mean size (0.02 eV without RPBE)"}, "reaction_energy_eV": {"rev-vdW-DF2": -0.56, "r²SCAN+rVV10": -0.63, "optB88-vdW": -0.56, "RPBE": -0.54, "range": "0.09 eV, 16% of their mean size (0.07 eV without RPBE)", "signs": "agree"}, "rates": {"about": "By transition-state theory, at kT/h over the highest in free energy of the top and the two sides, with no tunnelling, diffusion or count of equivalent paths. Where two fragments meet, a constant is per site, and is to be multiplied by both coverages. The adsorbate's atoms vibrate harmonically on a rigid slab, with imaginary modes and those under 50 cm⁻¹ raised to that, which understates the entropy of what is loosely bound.", "°C": [200, 300, 400], "forward": {"rev-vdW-DF2_zero_point_change_to_the_top_eV": -0.04, "rev-vdW-DF2_prefactor_over_the_top_at_300_°C_per_s": "4.2e+12", "log10_rate_constant_per_s": {"rev-vdW-DF2": [7.1, 8.1, 8.8], "r²SCAN+rVV10": [7.2, 8.2, 8.9], "optB88-vdW": [6.9, 7.9, 8.7], "RPBE": [6.3, 7.5, 8.3], "range": [0.9, 0.7, 0.6], "range_without_RPBE": [0.3, 0.3, 0.2]}}, "backward": {"rev-vdW-DF2_zero_point_change_to_the_top_eV": -0.02, "rev-vdW-DF2_prefactor_over_the_top_at_300_°C_per_s": "6.2e+12", "log10_rate_constant_per_s": {"rev-vdW-DF2": [1.1, 3.1, 4.6], "r²SCAN+rVV10": [0.4, 2.6, 4.1], "optB88-vdW": [0.9, 3.0, 4.5], "RPBE": [0.6, 2.7, 4.2], "range": [0.7, 0.5, 0.5], "range_without_RPBE": [0.7, 0.5, 0.5]}}}, "in_rev-vdW-DF2": {"apart": {"OBO*": "O to 2 Mo (×2); B to 3 Mo", "BO*": "B to 3 Mo; O to 2 Mo", "O*": "O to 3 Mo"}, "along_the_path": {"before": {"eV_against_the_top_on_the_structures_mesh": -0.48, "parting_O1–B2_Å": 1.34, "bonded": "O to 1 Mo; B to 4 Mo; O to 2 Mo"}, "top": {"eV_against_the_top_on_the_structures_mesh": 0.0, "parting_O1–B2_Å": 1.81, "bonded": "O to 3 Mo; B to 3 Mo; O to 2 Mo"}, "after": {"eV_against_the_top_on_the_structures_mesh": -0.71, "parting_O1–B2_Å": 2.8, "bonded": "O to 3 Mo; B to 3 Mo; O to 2 Mo"}}, "at_the_top": {"bonds_to_the_slab_Å": {"O1–Mo(s)": [2.08, 2.15, 2.17], "B2–Mo(s)": [2.15, 2.41, 2.46], "O3–Mo(s)": [2.26, 2.29]}, "own_bonds_Å": {"O1–B2": 1.81, "B2–O3": 1.33}, "bader_charge_e": -1.63, "bader_charges_e": {"O1": -1.12, "B2": 0.91, "O3": -1.42}, "work_function_eV": {"clean": 4.84, "with_it": 4.95}, "d_band_centre_of_the_bonded_atoms_when_clean_eV": -0.21, "largest_move_of_a_slab_atom_Å": 0.21, "wavenumbers_cm-1": "366i 201 252 288 320 401 448 509 1291", "structure_Å": "O1 0.00 0.00 1.34; B2 -0.24 1.78 1.54; O3 0.95 2.27 1.88; Mo(s) -0.32 -1.64 0.10; Mo(s) -1.41 0.88 -0.02; Mo(s) 1.59 0.88 0.17; Mo(s) 0.53 3.50 0.03"}}, "run_times": ["a search for a fragment's poses with the learned potential PET-MAD (67 atoms): 208 s on 16 vCPUs (AMD EPYC).", "a search for a step's saddles with the learned potential PET-MAD (67 atoms): 300 s on 16 vCPUs (Intel Xeon).", "rev-vdW-DF2 search for a saddle and its ends in our DFT code, with the learned potential PET-MAD choosing the steps (67 atoms): 890 s on 16 vCPUs (AMD EPYC).", "rev-vdW-DF2 relaxation of a slab in our DFT code (64 atoms): 29 s on 16 vCPUs (AMD EPYC).", "rev-vdW-DF2 single point on a slab in our DFT code, with a search for lower electronic states, 3 runs (64 to 67 atoms): 19 to 242 s each on 16 vCPUs (AMD EPYC).", "r²SCAN+rVV10 single point on a slab in our DFT code, with a search for lower electronic states, 2 runs (64 to 67 atoms): 123 to 136 s each on 16 vCPUs (AMD EPYC).", "optB88-vdW single point on a slab in our DFT code, with a search for lower electronic states, 2 runs (64 to 67 atoms): 37 to 52 s each on 16 vCPUs (AMD EPYC).", "RPBE single point on a slab in our DFT code, with a search for lower electronic states, 2 runs (64 to 67 atoms): 32 to 46 s each on 16 vCPUs (AMD EPYC).", "searches for saddles and their ends with a learned potential, and not DFT (67 atoms): 13 s on one shared H100.", "rev-vdW-DF2 force constants of an adsorbate by finite differences in our DFT code (67 atoms): 619 s on 16 vCPUs (AMD EPYC)."]}